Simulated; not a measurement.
{"formula": "SrMo6Te6", "space_group": "P-6", "property": "electric field gradients and quadrupole couplings", "method": {"name": "r²SCAN+rVV10", "program": "dft", "known_error": "These runs use's own PAW data, which differ from the ground state's."}, "notes": ["The gradients are for atoms at rest. Vzz is the tensor's principal value of largest size. A coupling is the size of eQVzz/h, for the isotope's tabulated quadrupole moment Q (Stone, IAEA, INDC(NDS)-0833, 2021). A site's number counts its element's sites in the structure's order.", "Spin–orbit coupling is left out, which can move the gradients at and beside Te. In our tests it moved some heavy elements' by next to nothing, and Bi's in Bi₂Se₃ by over half."], "caution": "Some of these results are doubtful; see the notes after them.", "structure": {"cell": {"a": 9.264, "c": 4.586}, "sites": [["Sr", "1a", 0, 0, 0], ["Mo", "3j", 0.1929, 0.4871, 0], ["Mo", "3k", 0.1528, 0.629, 0.5], ["Te", "3j", 0.417, 0.3648, 0], ["Te", "3k", 0.0261, 0.283, 0.5]], "relaxed_in": "r²SCAN+rVV10", "starting_structure": "a calculated one, made by putting other elements into a structure from the Materials Project or the Crystallography Open Database and relaxing it with the learned potential PET-OMat"}, "values": {"sites": {"Sr": {"Vzz_1e21_V_per_m2": 0.03}, "Mo1": {"Vzz_1e21_V_per_m2": 5.11, "asymmetry": 0.98, "isotope": "95Mo", "quadrupole_coupling_size_MHz": 2.72, "highest_NQR_line_MHz": 0.722}, "Mo2": {"Vzz_1e21_V_per_m2": -8.02, "asymmetry": 0.08, "Vzz_axis": "along c", "isotope": "95Mo", "quadrupole_coupling_size_MHz": 4.26, "highest_NQR_line_MHz": 1.28}, "Te1": {"Vzz_1e21_V_per_m2": 13.6, "asymmetry": 0.92}, "Te2": {"Vzz_1e21_V_per_m2": -17.9, "asymmetry": 0.68}}}, "ground_state": {"method": "r²SCAN+rVV10", "program": "dft", "energy_above_hull_meV_per_atom": 0, "magnetic_order": "none"}, "notes_on_the_results": {"notes": ["At Mo1, a coarser mesh of k-points changes the gradient by 15%.", "At Mo2, a coarser mesh of k-points changes the gradient by 7%.", "By Löwdin's projections in the DFT code, Mo1's d orbitals hold 5.30 electrons, and dxy + dx²−y² − (dxz + dyz)/2 − dz² is +0.05, with z along the axis of Vzz; Mo2's d orbitals hold 5.28 electrons, and dxy + dx²−y² − (dxz + dyz)/2 − dz² is −0.01, with z along the axis of Vzz. These counts move charge from anions to cations, so they compare only between sites with like neighbours, and to about 0.03 electron. A positive imbalance makes Vzz more positive, but uneven p orbitals, which aren't counted, often outweigh it.", "At Sr, Te1 and Te2, a coarser mesh of k-points may change the gradient by up to a quarter, or by 0.04 × 10²¹ V/m² where it is small.", "At Sr the asymmetry comes out as 0.00, and 87Sr's coupling and highest NQR line as 0.21 and 0.035 MHz. Only Vzz is given as a value, and it shows only that the gradient is near zero, since in a metal so small a one may be mostly the k-mesh's noise.", "Where the asymmetry is near 1, Vzz's sign and axis say little.", "The remaining notes are on the crystal's structure and ground state.", "The ground state's bands, in r²SCAN+rVV10, touch or overlap only slightly, and that functional can close a real gap."]}, "run_times": {"this_property": ["r²SCAN+rVV10 single point with electric field gradients (13 atoms, 686 k-points): 3.4 min on 4 vCPUs (Intel Xeon).", "r²SCAN+rVV10 single point with electric field gradients on a coarser k-mesh as a check (13 atoms, 297 k-points): 70 s on 4 vCPUs (Intel Xeon).", "r²SCAN+rVV10 single point (13 atoms, 297 k-points): 24 s on 16 vCPUs (AMD EPYC).", "Together these used 24 vCPU-minutes."]}}